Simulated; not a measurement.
{"formula": "Li5TlO4", "space_group": "P4_2/nmc", "property": "point defect", "of": {"defect": "Mg on Li's site", "site": ["Li", "8f", 0.1204, 0.8796, 0.25]}, "method": {"name": "r²SCAN supercell at one k-point, searched from several starting structures in PBEsol, corrected for its size, and set against HSE06's band edges", "program": "VASP 6.6.1, with our DFT code for the band edges and the permittivity, and pydefect 0.10.1 for the correction"}, "notes": ["Only the nearest neighbours are listed, so longer bonds may be left out. In such a compound of Tl, HSE06's gap may be too wide as well as too narrow, and the levels' depths err with it. The edges' error also passes into the formation energies of charged states, and of those with a shallow or localised carrier.", "The remaining notes are on the crystal's structure and ground state.", "The gap in r²SCAN is typically 20 to 30% too narrow, by our tests."], "caution": "Some of these results are doubtful; see the notes after them.", "structure": {"origin_choice": 2, "cell": {"a": 13.197, "c": 4.707}, "sites": [["Li", "2a", 0.75, 0.25, 0.75], ["Li", "2b", 0.75, 0.25, 0.25], ["Li", "4d", 0.25, 0.25, 0.1543], ["Li", "8f", -0.0113, 0.0113, 0.25], ["Li", "8f", 0.1204, 0.8796, 0.25], ["Li", "16h", 0.11, 0.1413, 0.6849], ["Tl", "8g", 0.25, 0.5231, 0.7113], ["O", "8g", 0.25, 0.1338, 0.9117], ["O", "8g", 0.25, 0.6359, 0.0238], ["O", "16h", 0.0101, 0.1143, 0.9699]], "relaxed_in": "r²SCAN", "starting_structure": "a measured one from the Crystallography Open Database"}, "values": {"host_band_gap_eV": 3.3, "stable_charges": [1, 0], "further_charges_may_be_stable": true, "transition_levels": [{"charges": "+1/0", "above_valence_band_eV": null, "below_conduction_band_eV": null}], "formation_energy_with_fermi_level_at_valence_band_top_eV": {"+1": -1.67, "0": null}, "formation_energy_with_fermi_level_in_mid_gap_eV": -0.02, "growth_for_these_energies": {"favours_the_defect": "most", "chemical_potentials_from_elements_at_0_K_eV": {"Mg": -4.6, "Li": -2.3}, "in_equilibrium_with": ["solid Li₂O from the Materials Project", "solid MgO from the Materials Project", "solid Tl₂O from the Materials Project"]}, "unpaired_electrons": {"+1": 0, "0": 1}}, "ground_state": {"method": "r²SCAN", "program": "our DFT code", "energy_above_hull_meV_per_atom": 0, "magnetic_order": "none"}, "notes_on_the_results": {"notes": ["Charges from +1 to −1 were calculated, in a supercell of 160 atoms whose images lie 9.4 Å apart. There, at one mean-value k-point, away from Γ, VASP relaxed twelve defect structures with PBEsol, and then, with r²SCAN, the best at each charge that the defect held. A relaxation stops, often at its first step in the second functional, once it is predicted to gain under 4 meV more in the first or 8 meV in the second, and that gain is counted. One that runs out of steps may have up to 50 meV left. The size correction (after Kumagai and Oba) uses a static permittivity of 9.1 to 12.4 by axis. Of three sites it is on the one that is lowest at a charge of +1, by 0.53 and 0.66 eV in PBEsol. Its other charges were started only there, and on another site its levels may differ. Of the six sites that Li has, only three were calculated.", "Aligned by the mean electrostatic potential, HSE06's valence-band top lies 0.77 eV below r²SCAN's, and its conduction-band bottom 0.30 eV above r²SCAN's, whose gap is 2.24 eV with the supercell's settings. These values leave out spin–orbit coupling, which hardly changes the ground state's gap. Unless it is said below, a deep level stays put while those edges move, so its depth changes by that edge's shift.", "It isn't known whether the defect can turn negative.", "At a charge of +1, it has 4 O at 1.97 Å and 1 Li at 2.52 Å, where Li had 4 O at 2.02 Å and 1 Li at 2.42 Å. At a charge of 0 the defect has the localised electron. 29% of its orbital is on one Tl, with 52% in all on four O nearby. The Tl's 4 bonds to O, of 2.07 to 2.25 Å, lengthen by between 0.10 and 0.14 Å.", "The following capture's numbers are only for information, and aren't settled, since the energy of one of its two charges isn't. At a charge of 0 the defect can capture a hole from the valence-band top, which frees 2.79 eV. The atoms then move, by 2.1 amu^½ Å in mass-weighted distance, and give 0.93 eV to phonons, so the emission peaks at 1.86 eV. Of that relaxation, 0.27 eV is the correction for the cell's size, mostly for the ions' polarisation beyond it. The motion and its forces are only those within the cell. By the forces that set off that motion, the phonons' mean energy is 65 meV, and so the Huang–Rhys factor is 14. That makes the band 0.58 eV wide at half its height in the cold, and 0.63 eV at 300 K. The two states' parabolas cross 0.93 eV up, which is the classical barrier to capture without light. Any error in HSE06's gap passes into these energies.", "At a charge of −1 the extra electrons spread widely from each of the search's usual starting structures that settled in PBEsol, whose conduction band lies too low. So four distorted starting structures were relaxed again at a k-point where that band lies 0.53 eV higher. None gave a settled structure with those electrons localised in the gap. A DX centre isn't ruled out.", "At a charge of 0 the electron is loosely trapped. In our tests such ones came out up to 1.1 eV deeper than in HSE06, so that charge's energy and levels aren't settled.", "These numbers aren't settled, and are only for information. With the Fermi level at the valence-band top, the formation energy came out at 1.12 eV at a charge of 0. A localised carrier's energy is from an orbital of the distorted cell without it, and moves with its band edge from r²SCAN to HSE06. Counted from the valence-band top, the runs put the level (+1/0) at 2.79 eV.", "O₂ is taken as no richer than at 1000 K and 1 bar, and all else is at 0 K. With the Fermi level less than 1.67 eV above the valence-band top its energy is below zero, so it would form until it had pushed the Fermi level back."], "on_the_method": {"known_error": "Twenty donors' levels were 0.15 eV from measured ones on average, but the seven deeper than 0.1 eV were 0.4 off and the worst 1.4; formation energies were 0.5 eV off for Schottky and Frenkel pairs, nearly all in halides, and a like calculation of neutral oxygen vacancies was 0.8 eV off."}}, "run_times": {"this_property": ["Our DFT code, HSE06 single point with band energies (80 atoms, 12 k-points, bands at 2 k-points): 6.7 min on 32 vCPUs (Intel Xeon).", "Our DFT code, r²SCAN single point with band energies (80 atoms, 32 k-points, bands at 4 k-points): 31 s on 16 vCPUs (Intel Xeon).", "Our DFT code, r²SCAN DFPT Γ-point phonons, permittivity and Born charges with their ground state (80 atoms, 16 k-points, further k-points of its own for the field's response): 6.9 min on 16 vCPUs (Intel Xeon).", "pydefect, finite-size charge corrections, 15 runs: 3 to 12 s each on 4 vCPUs, summing to 73 s.", "Its runs, timed or not, include those on the perfect crystal, and any on an element, but not those behind its hull of competing phases."]}}